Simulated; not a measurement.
{"formula": "La2Rh3PdSn4", "space_group": "P-4m2", "property": "relaxed structure and formation energy", "method": {"name": "r²SCAN", "program": "dft", "known_error": "On alloys and other crystals with few anions or none in our tests, it missed measured formation enthalpies by 0.05 eV per atom and volumes by 1.5% on average. Its competing phases and elements may have used any of our builds. Put on one zero, their energies agreed within 0.13 meV per atom in nine of ten, but about one magnetic run in fifty ended in another state."}, "notes": ["A learned potential took the relaxation's first steps, and DFT finished it. No distortion of lower symmetry was looked for, except any that an order of spins or orbitals brings, so the crystal may be unstable against one.", "The values with spin–orbit coupling rest on a further run, with no atom moved. All the others leave it out.", "The hull is built from a list of measured and predicted phases of these elements, in the same method. Most of those were relaxed by a learned potential and then loosely by DFT, which in a few left the potential's cell as it was.", "In our tests the cohesive energies of 22 transition metals missed by 0.4 eV per atom on average, and a compound carries its elements' errors in proportion.", "The states at the Fermi level are averaged over about 0.1 eV.", "A label such as Rh1 counts that element's sites, in the structure's order.", "The formation energy is relative to double hcp La, fcc Rh, fcc Pd (ferromagnetic in r²SCAN, unlike the real metal; the moments lower that metal by about 10 meV per Pd atom) and grey Sn.", "Our list of phases has no other structure of this formula, so none was compared.", "r²SCAN puts grey tin, the reference for Sn, about 0.1 eV per atom too far below white tin, the metal (against the real difference in Mehl et al., arXiv:2010.07168). So a metal's formation energy can be about 0.1 eV too high for each Sn atom, as our fit to measured intermetallics also finds, with a wide scatter. That changes its energy above the hull only where elemental Sn is a competing phase."], "structure": {"cell": {"a": 4.59, "c": 10.497}, "sites": [["La", "2g", 0, 0.5, 0.2484], ["Rh", "1a", 0, 0, 0], ["Rh", "2g", 0, 0.5, 0.6279], ["Pd", "1b", 0.5, 0.5, 0], ["Sn", "1c", 0.5, 0.5, 0.5], ["Sn", "1d", 0, 0, 0.5], ["Sn", "2g", 0, 0.5, 0.8732]], "relaxed_in": "r²SCAN", "before_relaxation": {"source": "a calculated one from the Alexandria database", "space_group": "P-4m2", "cell": {"a": 4.624, "c": 10.516}, "sites": [["La", "2g", 0, 0.5, 0.249], ["Rh", "1a", 0, 0, 0], ["Rh", "2g", 0, 0.5, 0.6276], ["Pd", "1b", 0.5, 0.5, 0], ["Sn", "1c", 0.5, 0.5, 0.5], ["Sn", "1d", 0, 0, 0.5], ["Sn", "2g", 0, 0.5, 0.8735]]}}, "values": {"formation_energy_eV_per_atom": -0.815, "energy_above_hull_meV_per_atom": 14, "cohesive_energy_eV_per_atom": 4.95, "band_gap_eV": 0.0, "states_at_fermi_level_per_eV_per_atom": 0.66, "unenhanced_sommerfeld_coefficient_mJ_per_K2_per_mol_of_atoms": 1.57, "density_g_per_cm3": 8.77, "volume_Å3_per_atom": 22.11, "magnetic_order": "none", "formation_energy_with_spin_orbit_eV_per_atom": -0.813, "band_gap_with_spin_orbit_eV": 0.0, "states_at_fermi_level_with_spin_orbit_per_eV_per_atom": 0.67, "dimensions_of_bonding": 3, "is_polar": false, "nearest_neighbours_Å": {"Rh–Sn": 2.58, "Pd–Sn": 2.65, "La–Rh": 3.47}, "neighbours": {"La": "6 Rh (2 at 3.47 and 4 at 3.50 Å), 2 Pd at 3.47 Å and 8 Sn (4 at 3.49 and 4 at 3.50 Å) [1 more Sn at 3.94 Å]", "Rh1": "4 Sn at 2.65 Å, 4 Pd at 3.25 Å and 4 La at 3.47 Å", "Rh2": "5 Sn (1 at 2.58 and 4 at 2.66 Å) and 4 La at 3.50 Å", "Pd": "4 Sn at 2.65 Å, 4 Rh at 3.25 Å and 4 La at 3.47 Å", "Sn1 and Sn2": "4 Rh at 2.66 Å, 4 Sn at 3.25 Å and 4 La at 3.50 Å [distorted cuboctahedron]", "Sn3": "3 Rh (1 at 2.58 and 2 at 2.65 Å), 2 Pd at 2.65 Å and 4 La at 3.49 Å [1 more La at 3.94 Å]"}, "lowest_mixture_of_other_formulas": [{"formula": "LaRh2Sn2", "space_group": "P4/nmm", "share_of_atoms": 0.5, "formation_energy_eV_per_atom": -0.813, "structure_is_from": "OQMD"}, {"formula": "LaRhPdSn2", "space_group": "P2_1/m", "share_of_atoms": 0.5, "formation_energy_eV_per_atom": -0.846, "structure_is_from": "OQMD"}], "energy_above_that_mixture_meV_per_atom": 14}, "notes_on_the_results": {"notes": ["No lower state came from starting with parallel or opposed spins."]}, "run_times": {"relaxation_and_ground_state": ["The learned potential PET-MAD, first guess at the structure, which DFT may not use (10 atoms): 12 s on 4 vCPUs (AMD EPYC).", "r²SCAN single point, 8 runs: from 14 s (10 atoms, 144 k-points, light settings) to 70 s (20 atoms, 72 k-points, spin-polarised, light settings) on 4 vCPUs (AMD EPYC), summing to 4.1 min.", "r²SCAN single point (20 atoms, 72 k-points, spin-polarised, light settings): 22 s on 16 vCPUs (AMD EPYC).", "r²SCAN relaxation (10 atoms, 192 k-points, 6 steps): 15 s on 16 vCPUs (AMD EPYC).", "r²SCAN single point with band energies (10 atoms, 196 k-points, bands at 121 k-points): 15 s on 16 vCPUs (AMD EPYC).", "r²SCAN single point with density of states (10 atoms, 147 k-points, 1,176-point k-mesh for the density of states): 15 s on 16 vCPUs (AMD EPYC).", "r²SCAN+SOC single point with density of states (10 atoms, 147 k-points, 1,176-point k-mesh for the density of states): 47 s on 16 vCPUs (AMD EPYC).", "Together these used 48 vCPU-minutes."]}}